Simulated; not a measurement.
{"formula": "C5H5Cl2Ru", "space_group": "C2/c", "property": "band gap", "method": {"name": "HSE06, without phonons or spin–orbit coupling, but for the values that name the coupling", "program": "dft", "known_error": ""}, "notes": ["In our tests on eight semiconductors of Ru or Ir, HSE06's gaps were 0.3 eV wider than measured on average, and r²SCAN's were the nearer in six."], "values": {"band_gap_eV": 2.21, "gap_type": "direct", "valence_top_at": "Γ", "conduction_bottom_at": "Γ", "least_direct_gap_eV": 2.21, "band_gap_with_spin_orbit_eV": 2.2}, "structure": {"cell": {"a": 7.024, "b": 12.406, "c": 14.377, "beta": 99.04}, "sites": [["Ru", "8f", 0.1353, 0.035, 0.3308], ["C", "8f", 0.1057, 0.2078, 0.3557], ["C", "8f", 0.1002, 0.3799, 0.6186], ["C", "8f", 0.1229, 0.1564, 0.4452], ["C", "8f", 0.197, 0.3968, 0.5392], ["C", "8f", 0.2235, 0.3143, 0.6841], ["H", "8f", 0.014, 0.258, 0.1737], ["H", "8f", 0.0157, 0.1561, 0.4918], ["H", "8f", 0.0414, 0.4091, 0.8737], ["H", "8f", 0.1449, 0.4464, 0.479], ["H", "8f", 0.1916, 0.2839, 0.7504], ["Cl", "8f", 0.1823, 0.0387, 0.6848], ["Cl", "8f", 0.2413, 0.1328, 0.9022]], "relaxed_in": "r²SCAN+rVV10", "starting_structure": "a measured one from the Crystallography Open Database"}, "ground_state": {"method": "r²SCAN+rVV10", "program": "dft", "energy_above_hull_meV_per_atom": 145, "band_gap_eV": 1.15, "magnetic_order": "none"}, "notes_on_the_results": {"notes": ["The gap with spin–orbit coupling is HSE06's, less the 0.01 eV that the coupling takes from the gap in r²SCAN on this structure."]}, "run_times": {"this_property": ["HSE06 single point with band energies (52 atoms, 30 k-points, bands at 7 k-points): 60 s on 32 vCPUs (Intel Xeon).", "r²SCAN single point, 2 runs (52 atoms): 12 s (16 k-points) and 13 s (75 k-points) on 16 vCPUs (AMD EPYC).", "r²SCAN single point with band energies, 2 runs (52 atoms, 16 k-points): 16 s (bands at 36 k-points) and 20 s (bands at 56 k-points) on 16 vCPUs (AMD EPYC).", "r²SCAN+SOC single point with band energies (52 atoms, 16 k-points, with a search for the band edges over many further k-points): 18 s on 16 vCPUs (AMD EPYC).", "Together these used 53 vCPU-minutes.", "Of these, the runs added for a study of the band edges with spin–orbit coupling (methods run: r²SCAN, r²SCAN+SOC) used 21 vCPU-minutes.", "A calculation may also rest on runs that weren't added for it."]}}